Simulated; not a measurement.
{"formula": "Ba2Nd2Fe4O11", "space_group": "Cmmm", "property": "phonon spectrum", "method": {"name": "harmonic phonons by finite displacements in r²SCAN+U", "program": "Our DFT code for the forces and phonopy 4.13 for the interpolation, with our own scripts for the force constants and sums", "known_error": "In our tests of r²SCAN, 11 of 136 crystals with a measured structure had an imaginary mode, and in 7 crystals whose lowest mode was at 20i to 73i cm⁻¹, VASP's lay within 9 cm⁻¹ of it."}, "notes": ["The force constants are from frozen waves at 6 distinct wavevectors, on a superlattice that is at least 7 Å across.", "The LO–TO splitting is from Born charges and ε∞ found by perturbation theory in our DFT code with PBEsol+U, on the crystal as relaxed in PBEsol+U, with a U of 3.5 eV on Fe, so the longitudinal modes and the highest frequency are less sure than the rest.", "The optical frequencies at Γ are without the shift of the longitudinal modes.", "The zone's boundary is listed only where a wave doubles the cell.", "The dispersion's lines are in the reciprocal axes of the conventional cell, and run from Γ up to the wave that doubles the primitive cell. A point with * is interpolated, which is least sure for the lowest branches, and can make a real mode imaginary. At ζ = 0 the longitudinal modes have their shift for that direction. On a superlattice under 10 Å across, a low mode with * can be off by half or more, as one was in our test of HfVGe.", "A negative frequency is an imaginary one.", "Wavevectors q are in the reciprocal axes of the conventional cell. After ≡ comes the shortest equivalent one.", "Our tests of these vibrations against measurement had no crystal with a partly filled 4f shell in the core.", "The remaining notes are on the crystal's structure and ground state.", "Nd is calculated as trivalent, with its 4f electrons held in the core, so their moment and levels are left out. Its PAW file is pslibrary's, regenerated with an added f projector that was set by agreement with VASP.", "In our tests on oxides, the gap in r²SCAN with a U missed measured ones by 0.5 eV on average, and was about as often too wide as too narrow.", "r²SCAN+U can choose the wrong magnetic order, or give one to a crystal that really has none."], "caution": "Some of these results are doubtful; see the notes after them.", "values": {"has_imaginary_modes": true, "most_imaginary_frequency_cm-1": -62, "most_imaginary_at": "q = (1, 0, 1/2) ≡ (0, 1, 1/2)", "highest_frequency_cm-1": 753, "optical_frequencies_at_gamma_cm-1": [78, 90, 91, 95, 95, 96, 111, 128, 133, 141, 146, 148, 153, 170, 176, 183, 184, 189, 193, 203, 218, 219, 236, 242, 271, 276, 277, 281, 287, 289, 295, 302, 305, 310, 310, 328, 337, 347, 350, 363, 438, 439, 443, 471, 480, 530, 536, 544, 578, 598, 607, 628, 655, 716], "highest_longitudinal_frequency_at_gamma_cm-1": 729, "frequencies_at_zone_boundary_cm-1": {"q = (1, 0, 1/2) ≡ (0, 1, 1/2)": [-62, 16, 79, 81, 83, 91, 99, 105, 113, 116, 121, 123, 126, 135, 149, 152, 154, 177, 195, 196, 201, 217, 232, 249, 252, 274, 276, 283, 285, 296, 305, 315, 316, 320, 324, 326, 335, 346, 357, 360, 369, 387, 387, 413, 419, 445, 476, 482, 518, 524, 534, 551, 570, 629, 644, 690, 751], "q = (1/2, 1/2, 1/2)": [-58, 77, 81, 93, 99, 101, 108, 111, 113, 115, 117, 120, 130, 154, 163, 168, 181, 188, 195, 199, 206, 212, 228, 228, 230, 251, 260, 268, 274, 285, 293, 297, 302, 316, 332, 338, 344, 353, 355, 367, 383, 390, 401, 424, 429, 450, 456, 494, 498, 505, 523, 537, 579, 636, 652, 697, 753], "q = (0, 0, 1/2)": [21, 52, 68, 87, 92, 99, 101, 102, 105, 113, 114, 115, 116, 145, 150, 157, 160, 168, 188, 194, 222, 224, 235, 245, 259, 263, 266, 268, 283, 285, 296, 309, 323, 327, 329, 332, 348, 352, 353, 353, 365, 384, 388, 412, 432, 445, 471, 480, 516, 531, 536, 552, 570, 616, 638, 697, 750], "q = (1/2, 1/2, 0)": [60, 75, 76, 79, 90, 90, 91, 95, 109, 112, 122, 123, 145, 149, 158, 164, 165, 185, 191, 192, 194, 198, 210, 219, 227, 248, 250, 256, 261, 271, 286, 299, 301, 302, 303, 304, 305, 327, 332, 337, 348, 363, 429, 435, 448, 460, 473, 481, 517, 533, 562, 598, 607, 616, 652, 664, 725], "q = (1, 0, 0) ≡ (0, 1, 0)": [64, 65, 66, 67, 81, 93, 97, 97, 100, 120, 122, 139, 145, 147, 147, 154, 160, 161, 172, 194, 200, 204, 206, 223, 236, 242, 243, 271, 276, 277, 287, 288, 292, 292, 294, 303, 305, 305, 312, 341, 375, 377, 419, 427, 448, 452, 470, 480, 530, 545, 578, 598, 607, 607, 628, 664, 724]}, "dispersion_cm-1": {"(ζ, 0, 0)": {"ζ = 0": [0, 0, 0, 79, 90, 91, 95, 95, 96, 111, 128, 133, 141, 146, 153, 168, 170, 176, 183, 187, 189, 193, 203, 219, 236, 242, 255, 276, 277, 280, 281, 287, 289, 302, 305, 310, 310, 328, 337, 347, 349, 350, 424, 439, 443, 464, 471, 480, 530, 536, 544, 598, 607, 628, 638, 655, 716], "ζ = 1/2*": [64, 73, 74, 81, 85, 86, 92, 100, 105, 112, 121, 127, 141, 150, 161, 167, 167, 184, 191, 193, 199, 200, 211, 212, 222, 234, 255, 258, 262, 285, 286, 295, 299, 301, 304, 305, 313, 316, 332, 336, 356, 357, 428, 437, 443, 463, 473, 481, 513, 548, 550, 598, 607, 633, 634, 669, 725], "ζ = 1": [64, 65, 66, 67, 81, 93, 97, 97, 100, 120, 122, 139, 145, 147, 147, 154, 160, 161, 172, 194, 200, 204, 206, 223, 236, 242, 243, 271, 276, 277, 287, 288, 292, 292, 294, 303, 305, 305, 312, 341, 375, 377, 419, 427, 448, 452, 470, 480, 530, 545, 578, 598, 607, 607, 628, 664, 724]}, "(0, ζ, 0)": {"ζ = 0": [0, 0, 0, 78, 90, 91, 95, 95, 96, 120, 133, 141, 146, 146, 148, 153, 171, 176, 183, 184, 193, 203, 205, 218, 219, 236, 243, 271, 276, 277, 281, 287, 289, 295, 302, 310, 310, 328, 337, 347, 350, 363, 411, 438, 439, 443, 471, 480, 536, 544, 566, 577, 598, 607, 650, 655, 729], "ζ = 1/2*": [35, 36, 64, 77, 84, 87, 94, 96, 97, 113, 140, 143, 146, 147, 148, 154, 156, 167, 177, 190, 197, 200, 208, 220, 231, 239, 247, 271, 276, 276, 282, 282, 291, 295, 296, 308, 311, 314, 328, 340, 367, 372, 416, 430, 445, 448, 471, 480, 532, 544, 578, 583, 598, 607, 645, 657, 727], "ζ = 1": [64, 65, 66, 67, 81, 93, 97, 97, 100, 120, 122, 139, 145, 147, 147, 154, 160, 161, 172, 194, 200, 204, 206, 223, 236, 242, 243, 271, 276, 277, 287, 288, 292, 292, 294, 303, 305, 305, 312, 341, 375, 377, 419, 427, 448, 452, 470, 480, 530, 545, 578, 598, 607, 607, 628, 664, 724]}, "(0, 0, ζ)": {"ζ = 0": [0, 0, 0, 78, 91, 91, 95, 95, 96, 111, 128, 133, 141, 148, 153, 170, 172, 177, 183, 184, 189, 193, 203, 218, 219, 240, 242, 271, 277, 281, 285, 287, 295, 302, 305, 310, 310, 328, 337, 347, 350, 363, 419, 438, 439, 443, 471, 504, 530, 536, 544, 577, 598, 628, 655, 666, 716], "ζ = 1/4*": [62, 72, 75, 88, 92, 101, 103, 106, 110, 113, 119, 124, 129, 153, 158, 174, 174, 178, 191, 200, 207, 212, 214, 225, 235, 246, 252, 266, 266, 276, 288, 289, 292, 301, 322, 323, 337, 339, 350, 364, 366, 370, 418, 427, 431, 441, 454, 476, 535, 538, 539, 565, 572, 630, 635, 690, 738], "ζ = 1/2": [21, 52, 68, 87, 92, 99, 101, 102, 105, 113, 114, 115, 116, 145, 150, 157, 160, 168, 188, 194, 222, 224, 235, 245, 259, 263, 266, 268, 283, 285, 296, 309, 323, 327, 329, 332, 348, 352, 353, 353, 365, 384, 388, 412, 432, 445, 471, 480, 516, 531, 536, 552, 570, 616, 638, 697, 750]}}, "density_of_states": {"bin_width_cm-1": 40, "percent_of_modes": [0, 4, 15, 7, 9, 8, 8, 10, 9, 4, 5, 4, 3, 5, 3, 2, 2, 1, 2], "percent_imaginary": 0.3}, "mean_frequency_cm-1": null, "zero_point_energy_meV_per_atom": null, "vibrational_entropy_J_per_K_mol_atoms": null, "isochoric_heat_capacity_J_per_K_mol_atoms": null}, "structure": {"cell": {"a": 7.988, "b": 15.589, "c": 3.906}, "sites": [["Ba", "4e", 0.25, 0.25, 0], ["Nd", "4g", 0.27, 0, 0], ["Fe", "4j", 0, 0.125, 0.5], ["Fe", "4j", 0, 0.3761, 0.5], ["O", "2c", 0.5, 0, 0.5], ["O", "4i", 0, 0.0922, 0], ["O", "4i", 0, 0.3817, 0], ["O", "4j", 0, 0.2473, 0.5], ["O", "8q", 0.2411, 0.1055, 0.5]], "relaxed_in": "r²SCAN+U (U = 2.5 eV on Fe)", "starting_structure": "a calculated one from the Materials Project"}, "ground_state": {"method": "r²SCAN+U", "program": "our DFT code", "energy_above_hull_meV_per_atom": 2, "magnetic_order_without_4f_moments": "antiferromagnetic"}, "notes_on_the_results": {"notes": ["There are imaginary modes at 2 of the 6 wavevectors that were calculated. The lowest calculated mode is 62i cm⁻¹ at q = (1, 0, 1/2) ≡ (0, 1, 1/2). It has 84% of its kinetic energy on O. O moves furthest. So the crystal would distort at 0 K, unless zero-point motion prevents it. Heat can make such a structure stable, which harmonic phonons can't show.", "The sums over the modes don't count as values, since they need every mode to be real. With every imaginary mode, which is 0.3% of all, taken as a real one of the same size, the sums over the zone give a mean frequency of 297 cm⁻¹, a zero-point energy of 55.3 meV per atom, and at 298 K an entropy of 23.3 and a heat capacity of 20.5 J/(K·mol of atoms). The lowest gap in the spectrum runs from 698 to 716 cm⁻¹.", "The forces are those of its calculated antiferromagnetic order at 0 K."]}, "run_times": {"this_property": ["Our DFT code, r²SCAN+U single point, 88 runs (spin-polarised): from 58 s (38 atoms, 48 k-points) to 4.6 min (76 atoms, 24 k-points) on 16 vCPUs, summing to 3.4 h.", "Our DFT code, PBEsol+U single point (38 atoms, 16 k-points, spin-polarised): 35 s on 4 vCPUs (AMD EPYC).", "Our DFT code, PBEsol+U single point (38 atoms, 75 k-points, spin-polarised): 33 s on 16 vCPUs (AMD EPYC).", "Our DFT code, PBEsol+U relaxation (38 atoms, 16 k-points, spin-polarised, 8 steps): 81 s on 16 vCPUs (AMD EPYC).", "Our DFT code, PBEsol+U single point with band energies, 3 runs (38 atoms, 75 k-points, spin-polarised): from 33 s (bands at 15 k-points) to 41 s (bands at 32 k-points) on 16 vCPUs (AMD EPYC), summing to 1.9 min.", "Our DFT code, PBEsol+U DFPT permittivity and Born charges with their ground state (38 atoms, 32 k-points, 240-point k-mesh for the field's response in a reduced basis, spin-polarised): 28 min on 32 vCPUs (Intel Xeon).", "phonopy, phonon spectrum and thermal properties from given force constants (19 atoms): 8 s on 4 vCPUs (AMD EPYC).", "phonopy, phonon density of states from given force constants (19 atoms): 4 s on 4 vCPUs (AMD EPYC).", "phonopy, phonon dispersion from given force constants (19 atoms): 3 s on 4 vCPUs (AMD EPYC).", "Together these used 71 vCPU-hours."]}}